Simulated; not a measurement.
{"formula": "VNiRhZn", "space_group": "P4mm", "property": "optical response and colour of a metal", "method": {"name": "r²SCAN", "program": "dft", "known_error": "In our tests on 21 metals, its reflectance near 633 nm missed the measured one by 4 percentage points in the median, but by 19 to 28 in copper, TiN and AuAl₂, and in an earlier test by 38 in VN."}, "notes": ["The spectrum is that of independent particles, without local fields or spin–orbit coupling. The free electrons' damping isn't calculated, but taken as 0.1 eV. The transitions between bands are smeared by 0.1 eV, and their lifetimes, which would smooth peaks and dips, are left out.", "A reflectance is a flat surface's at normal incidence, and the colour is that of its mirror reflection in daylight. They and ε are means over polarisations. The film is free-standing and has that mean ε, and the sunlight is AM1.5G. The sphere is far smaller than the wavelength, and a value for a range is a mean over photon energy. The dip is the lowest clear local minimum from 390 to 750 nm, and its place is only rough.", "These are the figures of the magnetic order that is given, and can change much with that order. The plasma energy and colour can be far off if the moments are false.", "The lowest plasmon is taken as the first energy at which ε₁ rises through zero with an ε₂ under 2, or under 5 if that zero is sharp. The strongest peak of energy loss can lie far higher. Over 8 eV ε₁ often grazes zero, so the plasmon can be many eV wide, and another zero could have counted. Its energy hasn't been tested against measurement.", "The remaining notes are on the crystal's structure and ground state.", "r²SCAN can give a metal moments that are too large, or that the real one lacks, and can choose the wrong order."], "caution": "The crystal's structure or ground state is in some doubt; see the notes after the results.", "values": {"unscreened_plasma_energy_of_free_electrons_eV": 2.82, "least_unscreened_plasma_energy_over_polarisations_eV": 2.54, "polarisation_of_plasmon_and_onset": "across c", "lowest_plasmon_eV": 13.41, "interband_onset_eV": null, "reflectance_percent": {"450 nm": 50, "550 nm": 54, "633 nm": 57, "650 nm": 57}, "permittivity_at_633_nm": {"ε1": 3.7, "ε2": 28}, "dip_in_reflectance": {"wavelength_nm": 450, "reflectance_percent": 50}, "interband_ε2": {"0.5 eV": 74, "0.75 eV": 41, "1 eV": 48, "1.25 eV": 33, "1.5 eV": 27, "2 eV": 27, "3 eV": 24, "5 eV": 8.8}, "colour_CIELAB": {"L*": 79, "a*": 1, "b*": 3, "C*": 3}, "sunlight_absorbed_by_an_opaque_piece_percent": 42, "daylight_through_a_10_nm_film_percent": 19, "width_of_hyperbolic_range_eV": 0.0, "absorption_of_a_small_sphere_in_water_um2_per_um3": {"400 to 700 nm": 10, "700 to 1350 nm": 4.2}, "mean_interband_ε2_from_800_to_2500_nm": 42}, "structure": {"cell": {"a": 2.929, "c": 5.95}, "sites": [["V", "1a", 0, 0, 0], ["Ni", "1b", 0.5, 0.5, 0.2452], ["Rh", "1b", 0.5, 0.5, 0.7528], ["Zn", "1a", 0, 0, 0.4782]], "relaxed_in": "r²SCAN", "starting_structure": "a calculated one from the Alexandria database"}, "ground_state": {"method": "r²SCAN", "program": "dft", "energy_above_hull_meV_per_atom": 53, "magnetic_order": "ferromagnetic", "kind_of_order_is_decided_in_this_method": false}, "notes_on_the_results": {"notes": ["The free electrons' plasma energy is 2.82 eV (2.9 across c and 2.5 along c). The plasmon is given for light polarised across c, where the crystal conducts best. That polarisation's ε₁ first rises through zero at 0.32 eV, but with an ε₂ of 122 that is too damped to count as a plasmon. The lowest zero that is sharp, or has little loss, is the plasmon at 13.41 eV.", "Up to 8 eV, the mean ε₂ of the transitions between bands has a local peak of 25 at 3.1 eV. For light polarised across c, the ε₂ of the transitions between bands is already over 1 at 0.3 eV, the lowest energy that is looked at, so no onset is given. A clear window, in which it stays under 1 just above the plasmon, is looked for only where the plasmon lies under 5 eV.", "The absorption of a small sphere of it in water has no strong, clear peak between 0.5 and 5 eV, but rises to 59 μm² per μm³ by 5 eV. The sphere's plasmon needs ε₁ near −3.5 and a small ε₂.", "From 0.43 eV to 0.79 eV, ε₁ is negative for one polarisation and positive for another, and that is the widest of several such stretches. But to count as hyperbolic it has to be larger in size than ε₂ in both, and no such range is 0.05 eV wide. Within that stretch it comes nearest at 0.64 eV, where ε is −19 + 59i across c and 39 + 45i along c.", "The remaining notes are on the crystal's structure and ground state.", "The crystal's relaxation moved far from the starting structure.", "The magnetic order is undecided, since the lowest states are too close to rank with confidence."]}, "run_times": {"this_property": ["r²SCAN single point with independent-particle optics (4 atoms, 4,096 k-points, 64 bands, k·p interpolation between the k-points, spin-polarised): 6.5 min on 4 vCPUs (Intel Xeon)."]}}